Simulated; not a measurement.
{"formula": "CsRhP2S7", "space_group": "C2", "property": "band gap", "method": {"name": "HSE06, without phonons or spin–orbit coupling, but for the values that name the coupling", "program": "dft", "known_error": "In our tests on 13 compounds of Ru, Rh or Os without moments, to which it gave under 2.3 eV, HSE06's gap was always wider than the measured one, by 0.35 eV on average."}, "notes": ["If this gap lies between the filled and the empty d levels of Rh, excitations within that shell can absorb light far below it.", "HSE06's band edges were sought on its k-mesh, at points where the ground state's bands lie at or near their edges, and where its own levels pointed to a narrower gap. So a place that symmetry doesn't fix is usually taken from those bands, and is only rough.", "Coordinates of k are in the reciprocal axes of the conventional cell."], "values": {"band_gap_eV": 2.57, "gap_type": "indirect", "valence_top_at": "near k = (0.52, 0, 0.09)", "conduction_bottom_at": "zone-boundary point k = (0.5, 0.5, −0.5)", "least_direct_gap_eV": 2.71, "least_direct_gap_at": "zone-boundary point k = (0.5, 0.5, −0.5)", "band_gap_with_spin_orbit_eV": 2.53}, "structure": {"cell": {"a": 8.696, "b": 9.481, "c": 6.676, "beta": 96.83}, "sites": [["Cs", "2a", 0, 0, 0], ["Rh", "2b", 0, 0.5868, 0.5], ["P", "4c", 0.2013, 0.2435, 0.5741], ["S", "2b", 0, 0.1145, 0.5], ["S", "4c", 0.1458, 0.4209, 0.7137], ["S", "4c", 0.1629, 0.6145, 0.2368], ["S", "4c", 0.173, 0.76, 0.6631]], "relaxed_in": "r²SCAN+rVV10", "starting_structure": "a calculated one from the Open Quantum Materials Database"}, "ground_state": {"method": "r²SCAN+rVV10", "program": "dft", "energy_above_hull_meV_per_atom": 7, "band_gap_eV": 1.58, "magnetic_order": "none"}, "notes_on_the_results": {"notes": ["The gap with spin–orbit coupling is HSE06's, less the 0.04 eV that the coupling takes from the gap in r²SCAN on this structure."]}, "run_times": {"this_property": ["HSE06 single point with band energies (11 atoms, 42 k-points, bands at 6 k-points): 28 s on 16 vCPUs (Intel Xeon).", "r²SCAN single point, 2 runs (11 atoms): 12 s (36 k-points) and 30 s (150 k-points) on 4 vCPUs (Intel Xeon).", "r²SCAN single point with band energies (11 atoms, 36 k-points, bands at 91 k-points): 11 s on 16 vCPUs (Intel Xeon).", "r²SCAN single point with band energies (11 atoms, 36 k-points, bands at 59 k-points): 27 s on 4 vCPUs (Intel Xeon).", "r²SCAN+SOC single point with band energies (11 atoms, 36 k-points, with a search for the band edges over many further k-points): 55 s on 16 vCPUs (Intel Xeon).", "Together these used 30 vCPU-minutes.", "Of these, the runs added for a study of the band edges with spin–orbit coupling (methods run: r²SCAN, r²SCAN+SOC) used 22 vCPU-minutes.", "A calculation may also rest on runs that weren't added for it."]}}